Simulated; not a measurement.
{"formula": "BaAg2MgV2O8", "space_group": "P-3", "property": "point defect", "of": {"defect": "Ba vacancy"}, "method": {"name": "HSE06 supercell at one k-point, with the atoms held where r²SCAN left them after a search in PBEsol, and corrected for its size", "program": "VASP 6.6.1, with our DFT code for the band gap and the permittivities, and pydefect 0.10.1 for the correction"}, "notes": ["Charges from +2 to −2 were calculated, in a supercell of 84 atoms whose images lie 9.5 Å apart. There, at one mean-value k-point, away from Γ, VASP relaxed 30 defect structures with PBEsol, and then, with r²SCAN, the best at each charge that the defect held. A relaxation stops, often at its first step in the second functional, once it is predicted to gain under 4 meV more in the first or 8 meV in the second, and that gain is counted. One that runs out of steps may have up to 50 meV left. The size correction (after Kumagai and Oba) uses a static permittivity of 10.4 to 16.7 by axis.", "The remaining notes are on the crystal's structure and ground state.", "r²SCAN puts Cu's and Ag's filled d levels too high, so such a compound's gap is typically 0.8 to 1.5 eV too narrow, and can close."], "caution": "Some of these results are doubtful; see the notes after them.", "values": {"stable_charges": null, "transition_levels": null}, "structure": {"cell": {"a": 5.509, "c": 7.215}, "sites": [["Ag", "2d", "1/3", "2/3", 0.3175], ["Ba", "1a", 0, 0, 0], ["Mg", "1b", 0, 0, 0.5], ["V", "2d", "1/3", "2/3", 0.7489], ["O", "2d", "1/3", "2/3", 0.9815], ["O", "6g", 0.0897, 0.3331, 0.6757]], "relaxed_in": "r²SCAN", "starting_structure": "a calculated one from the Materials Cloud three-dimensional crystals database, as copied in the data set Massive Atomic Diversity"}, "ground_state": {"method": "r²SCAN", "program": "our DFT code", "energy_above_hull_meV_per_atom": 0, "magnetic_order": "none"}, "notes_on_the_results": {"notes": ["VASP then ran HSE06 on seven of the defect's structures and on the perfect cell, with the atoms held. Those are the states that were stable in r²SCAN or might become so, and the hybrid hasn't tested any other charge. The valence-band top is the perfect cell's highest level, moved by r²SCAN's step from its k-point to the true top, and the gap of 4.4 eV is HSE06's by our DFT code.", "Its levels in HSE06 aren't settled, since not every run finished soundly.", "Counting from the valence-band top, the study from r²SCAN's energies, in the same gap, has (+2/0) not settled; (0/−1) not settled; (−1/−2) at 1.14 eV. Not all of that study's levels are settled.", "These further numbers aren't settled. By HSE06's own states, at 0, −1 and −2, (0/−1) lies 0.56 eV above the valence-band top, and (−1/−2) lies 0.68 eV above the valence-band top."], "on_the_method": {"known_error": "This sort of defect wasn't checked systematically, but donors' levels deeper than 0.1 eV were 0.3 eV from measured ones on average, and anion vacancies' 0.5 eV."}}, "run_times": {"this_property": ["Our DFT code, r²SCAN single point (14 atoms, 4×4×4 k-mesh): 8 s on 4 vCPUs (AMD EPYC).", "Our DFT code, HSE06 single point with band energies (14 atoms, 24 k-points, bands at 2 k-points): 29 s on 16 vCPUs (AMD EPYC).", "Our DFT code, r²SCAN single point with band energies (14 atoms, 108 k-points, bands at 4 k-points): 10 s on 4 vCPUs (AMD EPYC).", "Our DFT code, r²SCAN DFPT Γ-point phonons, permittivity and Born charges with their ground state (14 atoms, 4×4×4 k-mesh, further k-points of its own for the field's response): 22 s on 16 vCPUs (AMD EPYC).", "Our DFT code, r²SCAN DFPT Γ-point phonons with their ground state (14 atoms, 192 k-points): 46 s on 16 vCPUs (AMD EPYC).", "pydefect, finite-size charge corrections, 37 runs: 2 to 10 s each on 4 vCPUs, summing to 2.0 min.", "Its runs, timed or not, include those on the perfect crystal, and the semilocal search for the defect's structures."]}}